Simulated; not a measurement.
{"material": "amorphous SiO₂/largely crystalline HfO₂ with an oxide layer of Sn, at 10.9×10¹⁴ cations/cm²", "family": "thinner and thicker dipole layers between amorphous silica and largely crystalline hafnia", "design": {"dopant": "Sn", "codopant": null, "share": 50, "cations": 12}, "added_cations_1e14_per_cm2": {"Sn": 10.88}, "method": "Learned potentials made this structure. NEP89 quenched the two films, and PET-MAD relaxed them, and then, with every mass set to 25 u, melted the middle of the stack at 5000 K, held it at 3200 K for 4.5 ps, cooled it to 1400 K in 9 ps and then to 100 K, and relaxed it. r²SCAN at 500 eV (PAW, Γ point, dipole correction) then relaxed it for up to 12 steps, towards 0.12 eV/Å. Atoms tagged 0 stayed where the potentials put them, and those tagged 2 moved as one body. The undoped stacks' and crystalline oxides' values were calculated beforehand in the DFT code, with the same PAW files. A threshold shift is the vacuum step of a blank, which is the same stack with a layer of HfO₂, less this stack's. The blank's layer has as many cations as this one. What HSE06 adds to the blank is taken from a blank with eight. No cell was tested for whether bonds still join the silica to the hafnia.", "check_against_measurements": "At this dose the method failed its check. With La, Al and Y, mean shifts from the blank were 0.37 V off, where predicting no shift gives 0.29, though the three came out in the measured order. From the stack with no layer, which wasn't the check's zero, they were 0.20 V off. The measured values were interpolated or scaled from other doses, and the other elements and quantities are unchecked at this one. No measured shift was compared for Sn.", "limits": "There is no silicon channel, gate metal or fixed charge, and the layer was put at the interface by hand. The potentials have no explicit long-range electrostatics. PET-MAD's energies favour large dipoles more than r²SCAN's do, so it probably exaggerates differences between layers. The slab's free faces can set its gap. The melt's height is fixed by an assumed volume for each oxide, which the added thickness mostly repeats.", "note": "This is one small glass. Its step scatters from glass to glass by 0.6 to 1.2 V, depending on the layer, so only the mean of many is a prediction. A state's shares are as the DFT code divides it among the atoms, and another division would give other shares.", "zero_of_the_shifts": "The blank only adds HfO₂ to HfO₂, which should shift nothing, yet its vacuum step lies 0.41 ± 0.05 V from that of the stack with no layer, for an unknown cause. So the zero of these shifts is unsure by about that much, and those from the blank were mostly more negative than the measured ones.", "threshold_shift_of_all_cells_V": {"mean": 0.073, "standard_error": 0.07, "cells": 122, "mean_from_the_stack_with_no_layer": 0.473}, "r2SCAN": {"vacuum_step_hafnia_less_silica_eV": -1.619, "slab_gap_eV": 2.494, "highest_filled_state_shares": {"O": 0.96, "Si": 0.01, "Hf": 0.01, "Sn": 0.03}, "lowest_empty_state_shares": {"O": 0.59, "Si": 0.02, "Hf": 0.02, "Sn": 0.37}, "threshold_shift_V": 0.562, "largest_force_left_eV_per_angstrom": 0.116, "dopants": {"Sn": {"effective_coordination_number": 4.85, "oxygen_bond_angstrom": 2.024, "share_of_its_oxygens_on_Si": 0.23, "share_of_its_oxygens_on_Hf": 0.49}}, "Si_O_Si_bridges": 43, "oxygens_on_one_Si": 10, "O_O_bonds": 0}, "structure_from_the_learned_potentials": {"cell_angstrom": [10.5, 10.5, 31.0], "elements": "O Si O O Si O O O Si O O O Si Si O O Si O O Si Si Si O O O O O O O Si Si O O Si O Si Si O Si O O O O O O O Si O O Si O Si O Si O Si O O O Si O O O Si O O Si Si O O O O O O Hf O O Hf O Hf O Hf O O Hf O O O O O O Hf O O Hf Hf O O Hf O Hf O O O O O O Hf Hf Hf O Hf O Hf Hf O Hf O O O O Hf O O O Hf Hf O O Hf O O O Hf O O Hf O O O Hf O O O O O O O O O O Sn Sn O O Sn Sn O Sn O Sn O O O O O Sn O O O Sn O O Sn Sn Sn Sn O O O", "tags": "111010011110011110000000011011011100110100001000111110100110100100001011222122221211212122112121111122112111112221121122112212211222121112221221111111111111111111111111111111111111", "positions_angstrom": [[1.343, 7.412, 10.44], [0.048, 7.852, 11.354], [6.016, 6.205, 9.248], [5.727, 4.44, 7.5], [4.79, 8.751, 13.811], [9.86, 3.636, 6.1], [4.069, 10.345, 7.839], [7.428, 8.326, 10.716], [3.377, 0.895, 13.656], [6.837, 3.783, 9.802], [8.702, 5.644, 14.422], [3.89, 1.062, 5.496], [5.192, 7.603, 6.284], [6.204, 2.168, 13.049], [0.756, 4.895, 10.166], [3.168, 5.794, 9.238], [1.597, 6.116, 9.458], [2.062, 2.992, 5.849], [9.553, 6.292, 6.258], [6.739, 4.906, 8.658], [4.602, 10.347, 6.294], [10.162, 10.208, 6.726], [0.714, 2.523, 8.036], [4.682, 3.587, 5.412], [3.867, 2.398, 7.755], [0.334, 8.192, 12.925], [2.312, 0.726, 12.436], [0.279, 1.008, 5.929], [8.698, 1.936, 9.456], [8.528, 8.689, 9.588], [3.622, 2.554, 6.135], [5.431, 7.927, 15.047], [5.901, 9.273, 12.736], [7.057, 8.201, 12.288], [6.201, 0.14, 6.461], [4.479, 6.776, 9.128], [4.649, 6.782, 11.94], [0.681, 1.472, 10.418], [4.22, 1.172, 8.781], [2.29, 3.177, 11.606], [7.399, 4.626, 5.524], [4.439, 8.884, 5.586], [8.222, 4.952, 7.971], [5.248, 6.187, 5.49], [5.823, 1.409, 9.246], [1.017, 6.368, 7.966], [5.783, 4.693, 5.908], [9.318, 7.638, 8.594], [10.054, 0.796, 13.372], [10.405, 5.067, 11.546], [4.057, 5.29, 11.932], [2.137, 1.653, 11.121], [8.267, 8.418, 13.346], [8.778, 4.847, 6.425], [4.577, 1.858, 13.084], [7.301, 9.563, 6.964], [8.658, 9.953, 6.185], [10.329, 8.323, 15.469], [3.838, 7.621, 13.076], [10.303, 7.266, 7.35], [6.896, 1.903, 11.581], [10.142, 0.188, 8.28], [4.367, 7.405, 7.655], [7.104, 2.19, 9.985], [7.586, 9.566, 8.567], [0.325, 8.695, 6.696], [10.347, 1.604, 9.048], [0.586, 2.57, 6.421], [9.646, 3.751, 12.08], [6.732, 8.081, 6.561], [9.78, 9.078, 10.6], [4.414, 7.594, 10.526], [8.821, 9.478, 23.573], [5.321, 6.756, 23.773], [1.822, 8.23, 25.158], [5.598, 10.425, 16.259], [3.563, 1.834, 25.582], [0.068, 0.393, 24.052], [5.314, 4.226, 23.576], [0.068, 5.642, 24.059], [2.951, 8.083, 16.376], [5.323, 8.229, 25.163], [3.56, 0.11, 21.895], [3.688, 0.788, 18.24], [7.069, 0.392, 24.059], [3.608, 2.871, 21.741], [7.067, 1.831, 25.587], [7.178, 0.138, 21.879], [0.071, 9.525, 25.525], [1.819, 6.755, 23.77], [1.77, 0.278, 20.058], [7.364, 1.376, 20.161], [1.818, 1.506, 23.766], [5.361, 0.452, 20.157], [8.815, 2.978, 25.163], [1.93, 9.24, 21.308], [3.702, 8.08, 21.325], [6.927, 8.127, 21.727], [4.981, 4.056, 17.732], [8.696, 0.025, 16.026], [1.816, 2.977, 25.16], [7.074, 9.525, 25.536], [10.455, 6.988, 18.102], [7.03, 5.428, 21.908], [3.571, 7.086, 25.582], [3.574, 5.365, 21.921], [1.114, 10.171, 17.132], [5.32, 9.362, 21.465], [8.882, 9.266, 21.458], [1.847, 4.152, 21.462], [0.068, 1.831, 25.583], [3.569, 5.642, 24.057], [8.82, 6.756, 23.771], [3.466, 1.515, 20.237], [0.128, 1.508, 20.437], [8.818, 1.508, 23.77], [2.223, 1.217, 16.87], [6.943, 2.947, 21.423], [3.573, 9.528, 25.534], [0.072, 7.083, 25.587], [9.007, 0.169, 20.032], [8.797, 4.033, 21.439], [5.326, 9.476, 23.577], [5.319, 1.504, 23.773], [8.969, 2.661, 19.899], [8.822, 8.229, 25.16], [7.068, 5.641, 24.061], [0.075, 2.902, 21.852], [2.175, 8.256, 19.267], [3.568, 0.392, 24.056], [7.059, 4.274, 25.537], [1.825, 9.477, 23.573], [6.402, 3.075, 16.557], [5.315, 2.98, 25.162], [0.0, 5.402, 21.825], [1.823, 5.641, 20.008], [5.203, 4.144, 21.41], [8.81, 4.228, 23.579], [7.073, 7.082, 25.588], [1.816, 4.226, 23.576], [7.098, 6.738, 20.323], [0.061, 4.274, 25.533], [3.564, 4.277, 25.534], [3.312, 5.049, 14.864], [0.858, 2.659, 16.975], [3.796, 5.839, 17.774], [1.193, 3.502, 14.241], [8.678, 5.421, 19.933], [8.674, 7.93, 19.948], [0.234, 8.129, 21.389], [6.969, 0.969, 18.233], [3.519, 6.8, 19.648], [4.207, 6.644, 15.895], [3.379, 3.284, 16.99], [5.502, 8.438, 19.333], [10.363, 6.683, 14.309], [1.167, 8.21, 17.198], [6.962, 1.197, 14.085], [9.366, 9.742, 14.374], [4.899, 3.118, 19.525], [2.666, 4.461, 13.022], [9.576, 6.473, 11.393], [6.241, 6.772, 12.356], [6.352, 3.729, 13.508], [3.253, 1.177, 10.042], [8.676, 2.987, 15.271], [5.377, 10.138, 18.164], [3.83, 9.954, 14.15], [0.96, 5.962, 15.841], [5.89, 5.468, 16.29], [1.751, 4.183, 16.099], [5.315, 5.703, 19.877], [0.091, 0.108, 21.971], [7.249, 4.457, 15.107], [10.43, 6.632, 20.026], [7.151, 1.218, 16.094], [9.904, 2.692, 13.76], [0.962, 5.579, 12.76], [1.784, 2.748, 19.936], [2.711, 1.489, 14.992]]}, "structure_after_r2SCAN": {"cell_angstrom": [10.5, 10.5, 31.0], "elements": "O Si O O Si O O O Si O O O Si Si O O Si O O Si Si Si O O O O O O O Si Si O O Si O Si Si O Si O O O O O O O Si O O Si O Si O Si O Si O O O Si O O O Si O O Si Si O O O O O O Hf O O Hf O Hf O Hf O O Hf O O O O O O Hf O O Hf Hf O O Hf O Hf O O O O O O Hf Hf Hf O Hf O Hf Hf O Hf O O O O Hf O O O Hf Hf O O Hf O O O Hf O O Hf O O O Hf O O O O O O O O O O Sn Sn O O Sn Sn O Sn O Sn O O O O O Sn O O O Sn O O Sn Sn Sn Sn O O O", "tags": "111010011110011110000000011011011100110100001000111110100110100100001011222122221211212122112121111122112111112221121122112212211222121112221221111111111111111111111111111111111111", "positions_angstrom": [[1.381, 7.432, 10.399], [0.087, 7.87, 11.301], [6.015, 6.202, 9.251], [5.727, 4.44, 7.5], [4.918, 8.773, 13.799], [9.86, 3.636, 6.1], [4.069, 10.345, 7.839], [7.466, 8.266, 10.674], [3.541, 0.942, 13.579], [6.838, 3.778, 9.789], [8.825, 5.708, 14.321], [3.89, 1.062, 5.496], [5.192, 7.603, 6.284], [6.345, 2.182, 12.92], [0.798, 4.9, 10.134], [3.187, 5.783, 9.231], [1.624, 6.124, 9.434], [2.062, 2.992, 5.849], [9.553, 6.292, 6.258], [6.739, 4.906, 8.658], [4.602, 10.347, 6.294], [10.162, 10.208, 6.726], [0.714, 2.523, 8.036], [4.682, 3.587, 5.412], [3.867, 2.398, 7.755], [0.426, 8.214, 12.867], [2.392, 0.786, 12.44], [0.279, 1.008, 5.929], [8.716, 1.961, 9.385], [8.544, 8.694, 9.566], [3.622, 2.554, 6.135], [5.592, 7.993, 15.042], [5.979, 9.251, 12.667], [7.133, 8.169, 12.247], [6.201, 0.14, 6.461], [4.479, 6.776, 9.128], [4.732, 6.77, 11.92], [0.689, 1.46, 10.417], [4.22, 1.172, 8.781], [2.382, 3.176, 11.452], [7.399, 4.626, 5.524], [4.439, 8.884, 5.586], [8.222, 4.952, 7.971], [5.248, 6.187, 5.49], [5.824, 1.417, 9.203], [1.017, 6.368, 7.966], [5.783, 4.693, 5.908], [9.318, 7.638, 8.594], [10.213, 0.699, 13.09], [10.473, 5.077, 11.517], [4.143, 5.282, 11.862], [2.164, 1.633, 11.079], [8.354, 8.405, 13.261], [8.778, 4.847, 6.425], [4.716, 1.888, 12.957], [7.301, 9.563, 6.964], [8.658, 9.953, 6.185], [10.54, 8.246, 15.383], [3.976, 7.571, 13.129], [10.303, 7.266, 7.35], [7.004, 1.848, 11.475], [10.142, 0.188, 8.28], [4.367, 7.405, 7.655], [7.127, 2.186, 9.9], [7.586, 9.566, 8.567], [0.325, 8.695, 6.696], [10.347, 1.604, 9.048], [0.586, 2.57, 6.421], [9.732, 3.752, 12.033], [6.732, 8.081, 6.561], [9.798, 9.095, 10.577], [4.431, 7.599, 10.531], [9.235, 9.578, 23.254], [5.736, 6.855, 23.453], [2.237, 8.329, 24.839], [6.021, 10.423, 16.014], [3.978, 1.934, 25.262], [0.483, 0.493, 23.732], [5.729, 4.326, 23.256], [0.483, 5.742, 23.739], [3.002, 7.928, 15.919], [5.738, 8.328, 24.843], [3.975, 0.183, 21.585], [4.138, 0.742, 18.008], [7.484, 0.491, 23.74], [4.028, 2.966, 21.464], [7.482, 1.931, 25.268], [7.602, 0.215, 21.573], [0.486, 9.624, 25.206], [2.234, 6.855, 23.451], [2.181, 0.32, 19.704], [7.772, 1.454, 19.87], [2.233, 1.605, 23.447], [5.799, 0.472, 19.87], [9.23, 3.078, 24.844], [2.336, 9.316, 20.991], [4.137, 8.166, 21.014], [7.359, 8.179, 21.476], [5.29, 4.127, 17.553], [9.087, 0.078, 15.737], [2.23, 3.077, 24.84], [7.489, 9.625, 25.216], [10.751, 6.976, 17.904], [7.412, 5.508, 21.594], [3.986, 7.185, 25.262], [3.988, 5.496, 21.481], [1.432, 10.139, 16.957], [5.77, 9.406, 21.176], [9.301, 9.354, 21.16], [2.234, 4.147, 21.157], [0.482, 1.93, 25.264], [3.984, 5.742, 23.738], [9.235, 6.855, 23.452], [3.918, 1.557, 19.982], [0.53, 1.575, 20.069], [9.233, 1.608, 23.45], [2.552, 1.174, 16.806], [7.372, 3.002, 21.175], [3.988, 9.627, 25.214], [0.487, 7.182, 25.267], [9.412, 0.237, 19.716], [9.184, 4.106, 21.13], [5.741, 9.576, 23.258], [5.734, 1.604, 23.454], [9.354, 2.738, 19.592], [9.237, 8.329, 24.84], [7.483, 5.74, 23.741], [0.485, 2.978, 21.493], [2.553, 8.204, 19.045], [3.983, 0.491, 23.737], [7.474, 4.373, 25.217], [2.24, 9.576, 23.253], [6.689, 3.11, 16.405], [5.73, 3.079, 24.842], [0.382, 5.481, 21.558], [2.119, 5.595, 19.705], [5.668, 4.191, 21.104], [9.224, 4.328, 23.259], [7.488, 7.181, 25.268], [2.23, 4.326, 23.257], [7.48, 6.853, 19.997], [0.476, 4.373, 25.213], [3.979, 4.376, 25.214], [3.463, 4.943, 14.729], [1.12, 2.544, 16.965], [4.095, 5.913, 17.609], [1.346, 3.384, 14.111], [9.052, 5.486, 19.65], [9.097, 7.996, 19.697], [0.65, 8.209, 21.123], [7.419, 0.982, 17.955], [3.844, 6.702, 19.535], [4.38, 6.578, 15.665], [3.64, 3.313, 16.952], [6.112, 8.483, 19.097], [10.566, 6.583, 14.293], [1.447, 8.199, 17.035], [7.142, 1.228, 13.925], [9.656, 9.617, 14.144], [5.394, 3.073, 19.293], [2.776, 4.39, 12.907], [9.647, 6.481, 11.383], [6.32, 6.741, 12.331], [6.52, 3.745, 13.346], [3.254, 1.088, 10.027], [8.907, 2.963, 15.106], [5.851, 10.136, 17.905], [3.952, 9.991, 14.079], [1.063, 5.734, 15.777], [6.074, 5.46, 16.025], [1.973, 4.025, 15.979], [5.762, 5.664, 19.51], [0.515, 0.209, 21.637], [7.457, 4.437, 14.924], [10.797, 6.673, 19.812], [7.543, 1.272, 15.874], [10.086, 2.554, 13.585], [1.079, 5.564, 12.705], [2.243, 2.769, 19.643], [2.982, 1.589, 14.943]]}, "run_times": ["melt and quench of 2 cells with the learned potential PET-MAD, 64 runs (180 atoms): 2,368 to 6,278 s each on 4 vCPUs (AMD EPYC, Intel Xeon).", "r²SCAN relaxation, 126 runs (180 atoms): 95 to 953 s each on 16 vCPUs (AMD EPYC, Intel Xeon).", "HSE06 single point, 4 runs (180 atoms): 495 to 912 s each on 16 vCPUs (AMD EPYC, Intel Xeon)."]}